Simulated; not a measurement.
{"formula": "C6H12K2MnN8O16", "space_group": "P-1", "property": "infrared spectrum", "method": {"name": "r²SCAN+U+rVV10 (U = 1.7 eV on Mn), from the harmonic vibrations at Γ and the Born charges, with those charges from Berry phases, and with the electronic permittivity in HSE06", "program": "dft", "known_error": "In our tests of r²SCAN on 200 measured infrared and Raman lines of 41 crystals, half of the frequencies were within 1.6% and nine in ten within 7%, soft ones worst, but no intensity was compared with a measurement; none of those tests was on a magnet."}, "notes": ["In our tests HSE06's electronic permittivity was 5% below the measured one in MnO, and 7 to 25% below PBEsol+U's in four oxides.", "By symmetry, the optical modes are 66Ag, seen in Raman spectra alone; and 66Au, seen in infrared spectra alone.", "Only a few kinds of bond are examined in naming a mode's motion, so it may also stretch others.", "The lines are at their harmonic, transverse frequencies. Stability away from Γ wasn't calculated. Intensities are areas, averaged over directions and for a mole of the formula as it's written. A relative one has the largest as 100, and is null where symmetry forbids the line. Only the main shares of the kinetic energy are given.", "Harmonic stretches of bonds to H lie several per cent above the real ones.", "The remaining notes are on the crystal's structure and ground state.", "In our tests on oxides of divalent Mn or Ni, the gap in r²SCAN with a U was mostly too narrow, by up to 1.8 eV.", "r²SCAN+U+rVV10 can choose the wrong magnetic order, or give one to a crystal that really has none."], "caution": "Some of these results are doubtful; see the notes after them.", "values": {"infrared_active_lines": 66, "strongest_line_cm-1": 3108, "its_intensity_km_per_mol": 6908, "total_intensity_km_per_mol": 38675, "highest_polar_longitudinal_frequency_cm-1": 3749, "lines": [{"frequency_cm-1": 54, "symmetry": "Ag", "relative_intensity": null, "raman_active": true, "kinetic_energy": "O 50%, N 31%", "motion": "shifts C₃O₅N₄ groups"}, {"frequency_cm-1": 68, "symmetry": "Au", "relative_intensity": 0, "raman_active": false, "kinetic_energy": "O 51%, N 18%, K 15%"}, {"frequency_cm-1": 68, "symmetry": "Ag", "relative_intensity": null, "raman_active": true, "kinetic_energy": "K 47%, O 44%"}, {"frequency_cm-1": 71, "symmetry": "Au", "relative_intensity": 0, "raman_active": false, "kinetic_energy": "O 56%, Mn 17%"}, {"frequency_cm-1": 76, "symmetry": "Au", "relative_intensity": 0, "raman_active": false, "kinetic_energy": "O 42%, N 26%"}, {"frequency_cm-1": 78, "symmetry": "Ag", "relative_intensity": null, "raman_active": true, "kinetic_energy": "O 69%, N 20%"}, {"frequency_cm-1": 87, "symmetry": "Ag", "relative_intensity": null, "raman_active": true, "kinetic_energy": "O 55%, K 25%"}, {"frequency_cm-1": 92, "symmetry": "Au", "relative_intensity": 0, "raman_active": false, "kinetic_energy": "O 59%, K 20%"}, {"frequency_cm-1": 97, "symmetry": "Ag", "relative_intensity": null, "raman_active": true, "kinetic_energy": "O 73%"}, {"frequency_cm-1": 99, "symmetry": "Au", "relative_intensity": 0, "raman_active": false, "kinetic_energy": "O 42%, K 35%"}, {"frequency_cm-1": 107, "symmetry": "Ag", "relative_intensity": null, "raman_active": true, "kinetic_energy": "O 47%, K 40%"}, {"frequency_cm-1": 113, "symmetry": "Au", "relative_intensity": 0, "raman_active": false, "kinetic_energy": "O 51%, K 26%"}, {"frequency_cm-1": 115, "symmetry": "Ag", "relative_intensity": null, "raman_active": true, "kinetic_energy": "O 68%, K 24%"}, {"frequency_cm-1": 124, "symmetry": "Ag", "relative_intensity": null, "raman_active": true, "kinetic_energy": "O 65%, N 19%"}, {"frequency_cm-1": 127, "symmetry": "Au", "relative_intensity": 0, "raman_active": false, "kinetic_energy": "O 60%, N 22%", "motion": "bends C₃O₅N₄ groups"}, {"frequency_cm-1": 133, "symmetry": "Au", "relative_intensity": 0, "raman_active": false, "kinetic_energy": "O 84%"}, {"frequency_cm-1": 135, "symmetry": "Ag", "relative_intensity": null, "raman_active": true, "kinetic_energy": "O 63%, K 24%"}, {"frequency_cm-1": 140, "symmetry": "Ag", "relative_intensity": null, "raman_active": true, "kinetic_energy": "O 51%, K 28%"}, {"frequency_cm-1": 142, "symmetry": "Au", "relative_intensity": 0, "raman_active": false, "kinetic_energy": "Mn 38%, K 35%, O 22%"}, {"frequency_cm-1": 151, "symmetry": "Au", "relative_intensity": 1, "raman_active": false, "kinetic_energy": "O 69%"}, {"frequency_cm-1": 154, "symmetry": "Ag", "relative_intensity": null, "raman_active": true, "kinetic_energy": "O 72%, K 19%"}, {"frequency_cm-1": 156, "symmetry": "Au", "relative_intensity": 0, "raman_active": false, "kinetic_energy": "O 73%"}, {"frequency_cm-1": 163, "symmetry": "Ag", "relative_intensity": null, "raman_active": true, "kinetic_energy": "N 55%, O 22%, C 21%", "motion": "bends C₃O₅N₄ groups"}, {"frequency_cm-1": 164, "symmetry": "Au", "relative_intensity": 1, "raman_active": false, "kinetic_energy": "O 63%"}, {"frequency_cm-1": 173, "symmetry": "Ag", "relative_intensity": null, "raman_active": true, "kinetic_energy": "O 78%"}, {"frequency_cm-1": 176, "symmetry": "Au", "relative_intensity": 0, "raman_active": false, "kinetic_energy": "O 77%", "motion": "bends C₃O₅N₄ groups"}, {"frequency_cm-1": 179, "symmetry": "Ag", "relative_intensity": null, "raman_active": true, "kinetic_energy": "O 87%"}, {"frequency_cm-1": 182, "symmetry": "Au", "relative_intensity": 0, "raman_active": false, "kinetic_energy": "O 69%", "motion": "shifts H₂O groups"}, {"frequency_cm-1": 184, "symmetry": "Ag", "relative_intensity": null, "raman_active": true, "kinetic_energy": "O 73%, K 19%", "motion": "shifts H₂O groups"}, {"frequency_cm-1": 188, "symmetry": "Ag", "relative_intensity": null, "raman_active": true, "kinetic_energy": "O 72%", "motion": "shifts H₂O groups"}, {"frequency_cm-1": 195, "symmetry": "Ag", "relative_intensity": null, "raman_active": true, "kinetic_energy": "O 81%", "motion": "shifts H₂O groups"}, {"frequency_cm-1": 198, "symmetry": "Au", "relative_intensity": 0, "raman_active": false, "kinetic_energy": "O 75%, K 18%", "motion": "shifts H₂O groups"}, {"frequency_cm-1": 205, "symmetry": "Au", "relative_intensity": 2, "raman_active": false, "kinetic_energy": "O 53%, Mn 29%"}, {"frequency_cm-1": 217, "symmetry": "Ag", "relative_intensity": null, "raman_active": true, "kinetic_energy": "O 73%, K 17%", "motion": "shifts H₂O groups"}, {"frequency_cm-1": 218, "symmetry": "Au", "relative_intensity": 2, "raman_active": false, "kinetic_energy": "O 72%", "motion": "shifts H₂O groups"}, {"frequency_cm-1": 235, "symmetry": "Au", "relative_intensity": 6, "raman_active": false, "kinetic_energy": "O 45%, Mn 34%"}, {"frequency_cm-1": 238, "symmetry": "Ag", "relative_intensity": null, "raman_active": true, "kinetic_energy": "O 81%", "motion": "bends C₃O₅N₄ groups"}, {"frequency_cm-1": 243, "symmetry": "Au", "relative_intensity": 2, "raman_active": false, "kinetic_energy": "O 80%", "motion": "shifts H₂O groups"}, {"frequency_cm-1": 245, "symmetry": "Ag", "relative_intensity": null, "raman_active": true, "kinetic_energy": "O 77%", "motion": "shifts H₂O groups"}, {"frequency_cm-1": 260, "symmetry": "Au", "relative_intensity": 0, "raman_active": false, "kinetic_energy": "O 59%, Mn 18%", "motion": "bends C₃O₅N₄ groups"}, {"frequency_cm-1": 274, "symmetry": "Ag", "relative_intensity": null, "raman_active": true, "kinetic_energy": "C 56%, N 29%", "motion": "bends C₃O₅N₄ groups"}, {"frequency_cm-1": 281, "symmetry": "Au", "relative_intensity": 0, "raman_active": false, "kinetic_energy": "C 51%, N 25%, O 22%", "motion": "bends C₃O₅N₄ groups"}, {"frequency_cm-1": 298, "symmetry": "Ag", "relative_intensity": null, "raman_active": true, "kinetic_energy": "O 80%"}, {"frequency_cm-1": 301, "symmetry": "Au", "relative_intensity": 1, "raman_active": false, "kinetic_energy": "O 75%", "motion": "shifts H₂O groups"}, {"frequency_cm-1": 319, "symmetry": "Ag", "relative_intensity": null, "raman_active": true, "kinetic_energy": "O 71%", "motion": "bends C₃O₅N₄ groups"}, {"frequency_cm-1": 322, "symmetry": "Au", "relative_intensity": 0, "raman_active": false, "kinetic_energy": "O 68%", "motion": "bends C₃O₅N₄ groups"}, {"frequency_cm-1": 344, "symmetry": "Ag", "relative_intensity": null, "raman_active": true, "kinetic_energy": "O 44%, C 31%, N 23%", "motion": "bends C₃O₅N₄ groups"}, {"frequency_cm-1": 353, "symmetry": "Au", "relative_intensity": 0, "raman_active": false, "kinetic_energy": "O 38%, N 29%, C 29%", "motion": "bends C₃O₅N₄ groups"}, {"frequency_cm-1": 371, "symmetry": "Ag", "relative_intensity": null, "raman_active": true, "kinetic_energy": "O 69%"}, {"frequency_cm-1": 375, "symmetry": "Au", "relative_intensity": 1, "raman_active": false, "kinetic_energy": "O 61%, N 18%, C 18%", "motion": "bends C₃O₅N₄ groups"}, {"frequency_cm-1": 379, "symmetry": "Ag", "relative_intensity": null, "raman_active": true, "kinetic_energy": "O 76%"}, {"frequency_cm-1": 409, "symmetry": "Au", "relative_intensity": 2, "raman_active": false, "kinetic_energy": "O 61%, H 23%", "motion": "shifts H₂O groups"}, {"frequency_cm-1": 414, "symmetry": "Ag", "relative_intensity": null, "raman_active": true, "kinetic_energy": "H 74%, O 25%", "motion": "turns H₂O groups"}, {"frequency_cm-1": 429, "symmetry": "Au", "relative_intensity": 2, "raman_active": false, "kinetic_energy": "O 77%", "motion": "bends C₃O₅N₄ groups"}, {"frequency_cm-1": 432, "symmetry": "Ag", "relative_intensity": null, "raman_active": true, "kinetic_energy": "O 86%", "motion": "bends C₃O₅N₄ groups"}, {"frequency_cm-1": 442, "symmetry": "Au", "relative_intensity": 5, "raman_active": false, "kinetic_energy": "H 64%, O 30%", "motion": "turns H₂O groups"}, {"frequency_cm-1": 483, "symmetry": "Au", "relative_intensity": 7, "raman_active": false, "kinetic_energy": "H 89%", "motion": "turns H₂O groups"}, {"frequency_cm-1": 511, "symmetry": "Ag", "relative_intensity": null, "raman_active": true, "kinetic_energy": "O 70%, N 19%", "motion": "bends C₃O₅N₄ groups"}, {"frequency_cm-1": 513, "symmetry": "Au", "relative_intensity": 0, "raman_active": false, "kinetic_energy": "O 68%, N 20%", "motion": "bends C₃O₅N₄ groups"}, {"frequency_cm-1": 518, "symmetry": "Ag", "relative_intensity": null, "raman_active": true, "kinetic_energy": "H 92%", "motion": "turns H₂O groups"}, {"frequency_cm-1": 542, "symmetry": "Au", "relative_intensity": 0, "raman_active": false, "kinetic_energy": "O 46%, N 42%", "motion": "bends C₃O₅N₄ groups"}, {"frequency_cm-1": 544, "symmetry": "Ag", "relative_intensity": null, "raman_active": true, "kinetic_energy": "O 46%, N 44%", "motion": "bends C₃O₅N₄ groups"}, {"frequency_cm-1": 607, "symmetry": "Ag", "relative_intensity": null, "raman_active": true, "kinetic_energy": "H 92%", "motion": "turns H₂O groups"}, {"frequency_cm-1": 610, "symmetry": "Au", "relative_intensity": 1, "raman_active": false, "kinetic_energy": "H 88%", "motion": "turns H₂O groups"}, {"frequency_cm-1": 662, "symmetry": "Ag", "relative_intensity": null, "raman_active": true, "kinetic_energy": "N 57%, H 26%", "motion": "bends C₃O₅N₄ groups"}, {"frequency_cm-1": 667, "symmetry": "Au", "relative_intensity": 0, "raman_active": false, "kinetic_energy": "N 76%, C 16%", "motion": "bends C₃O₅N₄ groups"}, {"frequency_cm-1": 679, "symmetry": "Au", "relative_intensity": 6, "raman_active": false, "kinetic_energy": "H 88%", "motion": "turns H₂O groups"}, {"frequency_cm-1": 688, "symmetry": "Ag", "relative_intensity": null, "raman_active": true, "kinetic_energy": "H 69%, N 23%", "motion": "turns H₂O groups"}, {"frequency_cm-1": 695, "symmetry": "Au", "relative_intensity": 0, "raman_active": false, "kinetic_energy": "C 51%, N 31%", "motion": "bends C₃O₅N₄ groups"}, {"frequency_cm-1": 697, "symmetry": "Ag", "relative_intensity": null, "raman_active": true, "kinetic_energy": "C 53%, N 33%", "motion": "bends C₃O₅N₄ groups"}, {"frequency_cm-1": 717, "symmetry": "Ag", "relative_intensity": null, "raman_active": true, "kinetic_energy": "C 36%, O 35%, N 22%", "motion": "bends C₃O₅N₄ groups"}, {"frequency_cm-1": 718, "symmetry": "Au", "relative_intensity": 0, "raman_active": false, "kinetic_energy": "C 38%, O 33%, N 23%", "motion": "bends C₃O₅N₄ groups"}, {"frequency_cm-1": 731, "symmetry": "Au", "relative_intensity": 4, "raman_active": false, "kinetic_energy": "H 83%", "motion": "turns H₂O groups"}, {"frequency_cm-1": 737, "symmetry": "Ag", "relative_intensity": null, "raman_active": true, "kinetic_energy": "H 88%", "motion": "turns H₂O groups"}, {"frequency_cm-1": 749, "symmetry": "Ag", "relative_intensity": null, "raman_active": true, "kinetic_energy": "O 47%, N 32%, C 19%", "motion": "bends C₃O₅N₄ groups"}, {"frequency_cm-1": 750, "symmetry": "Au", "relative_intensity": 1, "raman_active": false, "kinetic_energy": "O 48%, N 36%, C 16%", "motion": "bends C₃O₅N₄ groups"}, {"frequency_cm-1": 754, "symmetry": "Au", "relative_intensity": 0, "raman_active": false, "kinetic_energy": "N 49%, C 37%", "motion": "bends C₃O₅N₄ groups"}, {"frequency_cm-1": 755, "symmetry": "Ag", "relative_intensity": null, "raman_active": true, "kinetic_energy": "N 53%, C 34%", "motion": "bends C₃O₅N₄ groups"}, {"frequency_cm-1": 773, "symmetry": "Au", "relative_intensity": 0, "raman_active": false, "kinetic_energy": "N 55%, C 32%", "motion": "bends C₃O₅N₄ groups"}, {"frequency_cm-1": 775, "symmetry": "Ag", "relative_intensity": null, "raman_active": true, "kinetic_energy": "N 56%, C 32%", "motion": "bends C₃O₅N₄ groups"}, {"frequency_cm-1": 820, "symmetry": "Au", "relative_intensity": 9, "raman_active": false, "kinetic_energy": "H 92%", "motion": "turns H₂O groups"}, {"frequency_cm-1": 839, "symmetry": "Ag", "relative_intensity": null, "raman_active": true, "kinetic_energy": "H 87%", "motion": "turns H₂O groups"}, {"frequency_cm-1": 844, "symmetry": "Au", "relative_intensity": 0, "raman_active": false, "kinetic_energy": "O 63%, N 29%"}, {"frequency_cm-1": 845, "symmetry": "Ag", "relative_intensity": null, "raman_active": true, "kinetic_energy": "O 61%, N 28%"}, {"frequency_cm-1": 864, "symmetry": "Ag", "relative_intensity": null, "raman_active": true, "kinetic_energy": "O 43%, N 43%", "motion": "bends C₃O₅N₄ groups"}, {"frequency_cm-1": 864, "symmetry": "Au", "relative_intensity": 5, "raman_active": false, "kinetic_energy": "O 37%, N 37%, H 18%", "motion": "bends C₃O₅N₄ groups"}, {"frequency_cm-1": 872, "symmetry": "Au", "relative_intensity": 3, "raman_active": false, "kinetic_energy": "H 78%", "motion": "turns H₂O groups"}, {"frequency_cm-1": 875, "symmetry": "Ag", "relative_intensity": null, "raman_active": true, "kinetic_energy": "H 91%", "motion": "turns H₂O groups"}, {"frequency_cm-1": 950, "symmetry": "Au", "relative_intensity": 6, "raman_active": false, "kinetic_energy": "H 93%", "motion": "turns H₂O groups"}, {"frequency_cm-1": 959, "symmetry": "Ag", "relative_intensity": null, "raman_active": true, "kinetic_energy": "H 89%", "motion": "turns H₂O groups"}, {"frequency_cm-1": 969, "symmetry": "Ag", "relative_intensity": null, "raman_active": true, "kinetic_energy": "H 96%", "motion": "turns H₂O groups"}, {"frequency_cm-1": 973, "symmetry": "Au", "relative_intensity": 3, "raman_active": false, "kinetic_energy": "H 93%", "motion": "turns H₂O groups"}, {"frequency_cm-1": 999, "symmetry": "Ag", "relative_intensity": null, "raman_active": true, "kinetic_energy": "C 45%, N 26%, O 23%"}, {"frequency_cm-1": 1001, "symmetry": "Au", "relative_intensity": 11, "raman_active": false, "kinetic_energy": "C 46%, N 27%, O 22%"}, {"frequency_cm-1": 1230, "symmetry": "Ag", "relative_intensity": null, "raman_active": true, "kinetic_energy": "N 42%, O 35%, C 23%"}, {"frequency_cm-1": 1231, "symmetry": "Au", "relative_intensity": 2, "raman_active": false, "kinetic_energy": "N 40%, O 37%, C 23%"}, {"frequency_cm-1": 1282, "symmetry": "Ag", "relative_intensity": null, "raman_active": true, "kinetic_energy": "N 57%, C 28%"}, {"frequency_cm-1": 1282, "symmetry": "Au", "relative_intensity": 13, "raman_active": false, "kinetic_energy": "N 53%, C 28%, O 18%"}, {"frequency_cm-1": 1307, "symmetry": "Ag", "relative_intensity": null, "raman_active": true, "kinetic_energy": "C 59%, N 34%", "motion": "stretches C–N"}, {"frequency_cm-1": 1309, "symmetry": "Au", "relative_intensity": 9, "raman_active": false, "kinetic_energy": "C 59%, N 34%", "motion": "stretches C–N"}, {"frequency_cm-1": 1320, "symmetry": "Ag", "relative_intensity": null, "raman_active": true, "kinetic_energy": "N 47%, C 31%, O 22%"}, {"frequency_cm-1": 1322, "symmetry": "Au", "relative_intensity": 18, "raman_active": false, "kinetic_energy": "N 53%, C 30%, O 17%"}, {"frequency_cm-1": 1338, "symmetry": "Au", "relative_intensity": 12, "raman_active": false, "kinetic_energy": "C 43%, N 41%, O 16%"}, {"frequency_cm-1": 1339, "symmetry": "Ag", "relative_intensity": null, "raman_active": true, "kinetic_energy": "C 45%, N 40%"}, {"frequency_cm-1": 1401, "symmetry": "Ag", "relative_intensity": null, "raman_active": true, "kinetic_energy": "N 51%, C 37%"}, {"frequency_cm-1": 1404, "symmetry": "Au", "relative_intensity": 11, "raman_active": false, "kinetic_energy": "C 50%, N 44%"}, {"frequency_cm-1": 1409, "symmetry": "Au", "relative_intensity": 10, "raman_active": false, "kinetic_energy": "C 49%, N 35%, O 15%"}, {"frequency_cm-1": 1414, "symmetry": "Ag", "relative_intensity": null, "raman_active": true, "kinetic_energy": "C 65%, N 26%"}, {"frequency_cm-1": 1462, "symmetry": "Ag", "relative_intensity": null, "raman_active": true, "kinetic_energy": "N 60%, O 22%, C 16%", "motion": "stretches N–O antisymmetrically"}, {"frequency_cm-1": 1472, "symmetry": "Au", "relative_intensity": 13, "raman_active": false, "kinetic_energy": "N 62%, O 27%", "motion": "stretches N–O antisymmetrically"}, {"frequency_cm-1": 1476, "symmetry": "Au", "relative_intensity": 26, "raman_active": false, "kinetic_energy": "N 56%, C 26%, O 17%", "motion": "stretches N–O antisymmetrically"}, {"frequency_cm-1": 1477, "symmetry": "Ag", "relative_intensity": null, "raman_active": true, "kinetic_energy": "N 61%, O 23%, C 16%", "motion": "stretches N–O antisymmetrically"}, {"frequency_cm-1": 1587, "symmetry": "Au", "relative_intensity": 26, "raman_active": false, "kinetic_energy": "C 65%, O 17%", "motion": "stretches C–O"}, {"frequency_cm-1": 1596, "symmetry": "Ag", "relative_intensity": null, "raman_active": true, "kinetic_energy": "C 46%, H 29%"}, {"frequency_cm-1": 1617, "symmetry": "Au", "relative_intensity": 6, "raman_active": false, "kinetic_energy": "H 87%", "motion": "bends H₂O groups"}, {"frequency_cm-1": 1623, "symmetry": "Ag", "relative_intensity": null, "raman_active": true, "kinetic_energy": "H 69%, C 20%", "motion": "bends H₂O groups"}, {"frequency_cm-1": 1633, "symmetry": "Au", "relative_intensity": 2, "raman_active": false, "kinetic_energy": "H 90%", "motion": "bends H₂O groups"}, {"frequency_cm-1": 1655, "symmetry": "Ag", "relative_intensity": null, "raman_active": true, "kinetic_energy": "H 87%", "motion": "bends H₂O groups"}, {"frequency_cm-1": 1692, "symmetry": "Ag", "relative_intensity": null, "raman_active": true, "kinetic_energy": "H 94%", "motion": "bends H₂O groups"}, {"frequency_cm-1": 1696, "symmetry": "Au", "relative_intensity": 2, "raman_active": false, "kinetic_energy": "H 93%", "motion": "bends H₂O groups"}, {"frequency_cm-1": 3028, "symmetry": "Ag", "relative_intensity": null, "raman_active": true, "kinetic_energy": "H 92%", "motion": "stretches O–H"}, {"frequency_cm-1": 3038, "symmetry": "Au", "relative_intensity": 99, "raman_active": false, "kinetic_energy": "H 93%", "motion": "stretches O–H"}, {"frequency_cm-1": 3108, "symmetry": "Au", "relative_intensity": 100, "raman_active": false, "kinetic_energy": "H 94%", "motion": "stretches O–H"}, {"frequency_cm-1": 3116, "symmetry": "Ag", "relative_intensity": null, "raman_active": true, "kinetic_energy": "H 95%", "motion": "stretches O–H"}, {"frequency_cm-1": 3217, "symmetry": "Au", "relative_intensity": 40, "raman_active": false, "kinetic_energy": "H 94%", "motion": "stretches O–H"}, {"frequency_cm-1": 3230, "symmetry": "Ag", "relative_intensity": null, "raman_active": true, "kinetic_energy": "H 94%", "motion": "stretches O–H"}, {"frequency_cm-1": 3490, "symmetry": "Ag", "relative_intensity": null, "raman_active": true, "kinetic_energy": "H 94%", "motion": "stretches O–H"}, {"frequency_cm-1": 3493, "symmetry": "Au", "relative_intensity": 34, "raman_active": false, "kinetic_energy": "H 95%", "motion": "stretches O–H"}, {"frequency_cm-1": 3604, "symmetry": "Ag", "relative_intensity": null, "raman_active": true, "kinetic_energy": "H 94%", "motion": "stretches O–H"}, {"frequency_cm-1": 3606, "symmetry": "Au", "relative_intensity": 28, "raman_active": false, "kinetic_energy": "H 94%", "motion": "stretches O–H"}, {"frequency_cm-1": 3741, "symmetry": "Au", "relative_intensity": 19, "raman_active": false, "kinetic_energy": "H 94%", "motion": "stretches O–H"}, {"frequency_cm-1": 3742, "symmetry": "Ag", "relative_intensity": null, "raman_active": true, "kinetic_energy": "H 94%", "motion": "stretches O–H"}]}, "structure": {"cell": {"a": 7.233, "b": 8.001, "c": 8.282, "alpha": 85.65, "beta": 79.15, "gamma": 78.51}, "sites": [["K", "2i", 0.0307, 0.2472, 0.4701], ["Mn", "1a", 0, 0, 0], ["C", "2i", 0.1901, 0.5818, 0.0248], ["C", "2i", 0.2874, 0.6847, 0.9], ["C", "2i", 0.4127, 0.5522, 0.8051], ["O", "2i", -0.0036, 0.2081, 0.8141], ["O", "2i", 0.0036, 0.4724, 0.7361], ["O", "2i", 0.1507, 0.1215, 0.1432], ["O", "2i", 0.2416, 0.9398, 0.5316], ["O", "2i", 0.2648, 0.8462, 0.8814], ["O", "2i", 0.3407, 0.5625, 0.3922], ["O", "2i", 0.412, 0.2859, 0.3716], ["O", "2i", 0.4658, 0.934, 0.2252], ["N", "2i", 0.0586, 0.6333, 0.1619], ["N", "2i", 0.2544, 0.412, 0.0002], ["N", "2i", 0.3873, 0.3953, 0.8686], ["N", "2i", 0.4399, 0.4321, 0.3273], ["H", "2i", 0.1889, 0.231, 0.0965], ["H", "2i", 0.27, 0.0454, 0.1669], ["H", "2i", 0.3034, 0.9021, 0.6252], ["H", "2i", 0.3446, 0.9262, 0.4356], ["H", "2i", 0.4371, -0.0039, 0.81], ["H", "2i", 0.5204, 0.8151, 0.1926]], "relaxed_in": "r²SCAN+U+rVV10 (U = 1.7 eV on Mn)", "starting_structure": "a measured one from the Crystallography Open Database"}, "ground_state": {"method": "r²SCAN+U+rVV10", "program": "dft", "energy_above_hull_meV_per_atom": 414, "magnetic_order": "ferromagnetic", "kind_of_order_is_decided_in_this_method": false}, "notes_on_the_results": {"notes": ["The second strongest line, at 3038 cm⁻¹, is 99% as strong as the strongest, so a small error could make them change places.", "The Born charges, as means over directions and each element's atoms, are 1.35 for K, 2.30 for Mn, −0.04 for C, −1.20 for O, 0.84 for N and 0.64 for H. A line's dipole needn't follow from the mean Born charges, since their principal values run from 1.14 to 1.70 for K, from 1.09 to 3.54 for Mn, from −1.66 to 2.29 for C, from −2.72 to −0.41 for O, from −1.58 to 3.86 for N and from 0.20 to 1.76 for H.", "The remaining notes are on the crystal's structure and ground state.", "The magnetic order is undecided, since the lowest states are too close to rank with confidence. The spins lie 7.2 Å or more apart and hardly couple, so they would be paramagnetic at all but the lowest temperatures.", "The gap depends on the order: in r²SCAN+U+rVV10 and on the same k-points, another state, with opposed spins and no net moment, has a gap that is 0.07 eV wider."]}, "run_times": {"this_property": ["r²SCAN+U+rVV10 finite-difference Γ-point phonons with their ground state, 2 runs (45 atoms, spin-polarised): 35 min (60 k-points) and 1.9 h (210 k-points) on 16 vCPUs (AMD EPYC).", "r²SCAN+U+rVV10 single point with Berry-phase polarisation, 136 runs (45 atoms, 5×5×5 k-mesh, spin-polarised): 42 s to 4.9 min each on 16 vCPUs, summing to 2.7 h.", "HSE06 single point (45 atoms, 3×3×3 k-mesh, spin-polarised): 47 s on 16 vCPUs (AMD EPYC).", "HSE06 DFPT permittivity and Born charges with their ground state (45 atoms, 3×3×3 k-mesh, further k-points of its own for the field's response, spin-polarised): 9.7 min on 32 vCPUs (AMD EPYC).", "Together these used 89 vCPU-hours."]}}